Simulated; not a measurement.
{"series": "The ions of ZrCp₂₋ₙ(OH)ₙ, in the gas", "what_changes": "the number of Cp ligands that OH replaces, n", "about": "These values are gathered from the members' own records, and the series may have further members that aren't given here. A pair of members is compared in the methods that have both. The methods disagree on it if two put it in opposite orders, each by more than any stated margin, and it's otherwise too close to tell if one is within that margin. Signs are counted likewise. A percentage is null where the mean size is within the margin. Agreement between methods doesn't show that they're right.", "quantities": [{"quantity": "the vertical ionisation energy, in eV", "methods_and_checks": ["Single points in PySCF, in a triple-zeta basis with diffuse functions (quadruple zeta for CCSD(T)), on ωB97X-D3(BJ) structures, with a shared spin–orbit shift and, unless the value is vertical, zero-point energy. A member may never have been made. The check that follows covers only the members that are marked as within it. On 24 measured vertical ionisation energies of transition metals' compounds (d⁰ and d¹⁰ halides and oxides, metallocenes and two carbonyls), ωB97M-V is off by a mean of 0.22 eV (2.3%), which passes the limit of 5% that was set beforehand, as do its trends."], "members": [{"member": "ZrCp2", "ωB97M-V": 5.26, "PBE0-D3(BJ)": 5.34, "r²SCAN-D4": 5.42, "B2GP-PLYP-D3(BJ)": 5.27}, {"member": "ZrCp(OH)", "ωB97M-V": 5.66, "PBE0-D3(BJ)": 5.82, "r²SCAN-D4": 5.94, "B2GP-PLYP-D3(BJ)": 5.81, "CCSD(T)": 5.89}, {"member": "Zr(OH)2", "note": "The methods disagree on the spin of Zr(OH)2: the singlet is lower in ωB97M-V, by up to 0.05 eV. The relaxed Zr(OH)2 is taken as the triplet in every method. The lowest state of Zr(OH)2⁺ at the neutral's structure differs from the neutral's by more than one electron's orbital, so a spectrum's first strong band may be another's.", "ωB97M-V": 6.29, "PBE0-D3(BJ)": 6.47, "r²SCAN-D4": 6.51, "B2GP-PLYP-D3(BJ)": 6.42, "CCSD(T)": 6.5}], "agreement": {"margin": 0.05, "all methods": {"on_each_member's_sign": {"agree": 3, "disagree": 0}, "on_each_pair's_order": {"agree": 3, "disagree": 0}}, "PBE0-D3(BJ) against ωB97M-V": {"on_each_member's_sign": {"agree": 3, "disagree": 0}, "on_each_pair's_order": {"agree": 3, "disagree": 0}, "mean_difference": 0.14, "mean_absolute_difference_as_percent_of_the_mean_size": 2.4, "mean_absolute_difference_in_changes_between_members_as_percent_of_their_mean_size": 9.7}, "r²SCAN-D4 against ωB97M-V": {"on_each_member's_sign": {"agree": 3, "disagree": 0}, "on_each_pair's_order": {"agree": 3, "disagree": 0}, "mean_difference": 0.22, "mean_absolute_difference_as_percent_of_the_mean_size": 3.8, "mean_absolute_difference_in_changes_between_members_as_percent_of_their_mean_size": 11.7}, "B2GP-PLYP-D3(BJ) against ωB97M-V": {"on_each_member's_sign": {"agree": 3, "disagree": 0}, "on_each_pair's_order": {"agree": 3, "disagree": 0}, "mean_difference": 0.0967, "mean_absolute_difference_as_percent_of_the_mean_size": 1.7, "mean_absolute_difference_in_changes_between_members_as_percent_of_their_mean_size": 13.6}, "CCSD(T) against ωB97M-V": {"on_each_member's_sign": {"agree": 2, "disagree": 0}, "on_each_pair's_order": {"agree": 1, "disagree": 0}, "mean_difference": 0.22, "mean_absolute_difference_as_percent_of_the_mean_size": 3.7, "mean_absolute_difference_in_changes_between_members_as_percent_of_their_mean_size": 3.2}}}, {"quantity": "the adiabatic ionisation energy, in eV", "methods_and_checks": ["Single points in PySCF, in a triple-zeta basis with diffuse functions (quadruple zeta for CCSD(T)), on ωB97X-D3(BJ) structures, with a shared spin–orbit shift and, unless the value is vertical, zero-point energy. A member may never have been made. Each ion has the lowest form that any start reached. Other isomers weren't searched for, and may lie lower. The check that follows covers only the members that are marked as within it. On 23 measured adiabatic ionisation energies of transition metals' compounds (small oxides, carbonyls, Cp compounds and three monofluorides), ωB97M-V is off by a mean of 0.22 eV (2.9%), which passes the limit of 5% that was set beforehand, as do its trends."], "members": [{"member": "ZrCp2", "ωB97M-V": 5.2, "PBE0-D3(BJ)": 5.25, "r²SCAN-D4": 5.32, "B2GP-PLYP-D3(BJ)": 5.19}, {"member": "ZrCp(OH)", "ωB97M-V": 5.64, "PBE0-D3(BJ)": 5.78, "r²SCAN-D4": 5.9, "B2GP-PLYP-D3(BJ)": 5.79, "CCSD(T)": 5.86}, {"member": "Zr(OH)2", "note": "The methods disagree on the spin of Zr(OH)2: the singlet is lower in ωB97M-V, by up to 0.05 eV. The relaxed Zr(OH)2 is taken as the triplet in every method.", "ωB97M-V": 6.05, "PBE0-D3(BJ)": 6.12, "r²SCAN-D4": 6.11, "B2GP-PLYP-D3(BJ)": 6.12, "CCSD(T)": 6.15}], "agreement": {"margin": 0.05, "all methods": {"on_each_member's_sign": {"agree": 3, "disagree": 0}, "on_each_pair's_order": {"agree": 3, "disagree": 0}}, "PBE0-D3(BJ) against ωB97M-V": {"on_each_member's_sign": {"agree": 3, "disagree": 0}, "on_each_pair's_order": {"agree": 3, "disagree": 0}, "mean_difference": 0.0867, "mean_absolute_difference_as_percent_of_the_mean_size": 1.5, "mean_absolute_difference_in_changes_between_members_as_percent_of_their_mean_size": 10.6}, "r²SCAN-D4 against ωB97M-V": {"on_each_member's_sign": {"agree": 3, "disagree": 0}, "on_each_pair's_order": {"agree": 3, "disagree": 0}, "mean_difference": 0.147, "mean_absolute_difference_as_percent_of_the_mean_size": 2.6, "mean_absolute_difference_in_changes_between_members_as_percent_of_their_mean_size": 23.5}, "B2GP-PLYP-D3(BJ) against ωB97M-V": {"on_each_member's_sign": {"agree": 3, "disagree": 0}, "on_each_pair's_order": {"agree": 3, "disagree": 0}, "mean_difference": 0.07, "mean_absolute_difference_as_percent_of_the_mean_size": 1.4, "mean_absolute_difference_in_changes_between_members_as_percent_of_their_mean_size": 18.8}, "CCSD(T) against ωB97M-V": {"on_each_member's_sign": {"agree": 2, "disagree": 0}, "on_each_pair's_order": {"agree": 1, "disagree": 0}, "mean_difference": 0.16, "mean_absolute_difference_as_percent_of_the_mean_size": 2.7, "mean_absolute_difference_in_changes_between_members_as_percent_of_their_mean_size": 29.3}}}, {"quantity": "the adiabatic electron affinity, in eV", "methods_and_checks": ["Single points in PySCF, in a triple-zeta basis with diffuse functions (quadruple zeta for CCSD(T)), on ωB97X-D3(BJ) structures, with a shared spin–orbit shift and, unless the value is vertical, zero-point energy. A member may never have been made. Each ion has the lowest form that any start reached. Other isomers weren't searched for, and may lie lower. The check that follows covers only the members that are marked as within it. On 36 measured adiabatic electron affinities of transition metals' compounds (mostly oxides and carbonyls, with only two halides), ωB97M-V is off by a mean of 0.20 eV (9.8%), which passes the limit of 12% that was set beforehand, as do its trends."], "members": [{"member": "ZrCp2", "ωB97M-V": 0.27, "PBE0-D3(BJ)": 0.43, "r²SCAN-D4": 0.52, "B2GP-PLYP-D3(BJ)": 0.37}, {"member": "ZrCp(OH)", "note": "The methods disagree on the spin of ZrCp(OH)⁻: the doublet is lower in ωB97M-V, by up to 0.18 eV. The relaxed ZrCp(OH)⁻ is taken as the quartet in every method.", "ωB97M-V": 0.2, "PBE0-D3(BJ)": 0.36, "r²SCAN-D4": 0.4, "B2GP-PLYP-D3(BJ)": 0.2, "CCSD(T)": 0.3}, {"member": "Zr(OH)2", "note": "The methods disagree on the spin of Zr(OH)2: the singlet is lower in ωB97M-V, by up to 0.05 eV. The relaxed Zr(OH)2 is taken as the triplet in every method.", "ωB97M-V": 0.65, "PBE0-D3(BJ)": 0.45, "r²SCAN-D4": 0.41, "B2GP-PLYP-D3(BJ)": 0.59, "CCSD(T)": 0.73}], "agreement": {"margin": 0.05, "all methods": {"on_each_member's_sign": {"agree": 3, "disagree": 0}, "on_each_pair's_order": {"agree": 1, "disagree": 1, "too_close_to_tell": 1}}, "PBE0-D3(BJ) against ωB97M-V": {"on_each_member's_sign": {"agree": 3, "disagree": 0}, "on_each_pair's_order": {"agree": 2, "disagree": 0, "too_close_to_tell": 1}, "mean_difference": 0.04, "mean_absolute_difference_as_percent_of_the_mean_size": 46.4, "mean_absolute_difference_in_changes_between_members_as_percent_of_their_mean_size": 80.0}, "r²SCAN-D4 against ωB97M-V": {"on_each_member's_sign": {"agree": 3, "disagree": 0}, "on_each_pair's_order": {"agree": 1, "disagree": 1, "too_close_to_tell": 1}, "mean_difference": 0.07, "mean_absolute_difference_as_percent_of_the_mean_size": 61.6, "mean_absolute_difference_in_changes_between_members_as_percent_of_their_mean_size": 108.9}, "B2GP-PLYP-D3(BJ) against ωB97M-V": {"on_each_member's_sign": {"agree": 3, "disagree": 0}, "on_each_pair's_order": {"agree": 3, "disagree": 0}, "mean_difference": 0.0133, "mean_absolute_difference_as_percent_of_the_mean_size": 14.3, "mean_absolute_difference_in_changes_between_members_as_percent_of_their_mean_size": 35.6}, "CCSD(T) against ωB97M-V": {"on_each_member's_sign": {"agree": 2, "disagree": 0}, "on_each_pair's_order": {"agree": 1, "disagree": 0}, "mean_difference": 0.09, "mean_absolute_difference_as_percent_of_the_mean_size": 21.2, "mean_absolute_difference_in_changes_between_members_as_percent_of_their_mean_size": 4.4}}}, {"quantity": "the peak of the total cross section for ionisation by electrons, in Å²", "methods_and_checks": ["The binary-encounter-Bethe (BEB) model, on PySCF's Hartree–Fock orbitals with its threshold moved to DFT's ionisation energy, or on G₀W₀'s levels from ωB97X-D3(BJ). Both have core potentials beyond Ne. On 1 measured peak cross section of a transition metal's compound, BEB on Hartree–Fock's levels is off by 0.30 Å² (2.0%), but that is too few to judge."], "members": [{"member": "ZrCp2", "BEB on Hartree–Fock's levels": 27.9, "BEB on G₀W₀'s levels": 32.0}, {"member": "ZrCp(OH)", "BEB on Hartree–Fock's levels": 18.0, "BEB on G₀W₀'s levels": 20.6}, {"member": "Zr(OH)2", "note": "The methods disagree on the spin of Zr(OH)2: the singlet is lower in ωB97M-V, by up to 0.05 eV. The relaxed Zr(OH)2 is taken as the triplet in every method.", "BEB on Hartree–Fock's levels": 8.77, "BEB on G₀W₀'s levels": 10.3}], "agreement": {"BEB on G₀W₀'s levels against BEB on Hartree–Fock's levels": {"on_each_member's_sign": {"agree": 3, "disagree": 0}, "on_each_pair's_order": {"agree": 3, "disagree": 0}, "mean_difference": 2.74, "mean_absolute_difference_as_percent_of_the_mean_size": 15.1, "mean_absolute_difference_in_changes_between_members_as_percent_of_their_mean_size": 13.4}}}, {"quantity": "the mean static electronic polarisability, in Å³", "methods_and_checks": ["ωB97M-V without its VV10 term, in PySCF, with all electrons in x2c-TZVPPall and diffuse functions. The polarisability is the electronic part alone, from the dipole in small static fields. The check that follows covers only the members that are marked as within it. On 16 measured polarisabilities (of hydrides, halides, three metallocenes and OsO4), ωB97M-V is off by a mean of 0.31 Å³ (3.6%), which passes the limit of 6% that was set beforehand, as do its trends."], "members": [{"member": "ZrCp2", "ωB97M-V": 23.1}, {"member": "ZrCp(OH)", "ωB97M-V": 17.8}, {"member": "Zr(OH)2", "note": "The methods disagree on the spin of Zr(OH)2: the singlet is lower in ωB97M-V, by up to 0.05 eV. The relaxed Zr(OH)2 is taken as the triplet in every method.", "ωB97M-V": 13.6}]}]}